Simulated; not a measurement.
{"material": "CuAl₂ on InAs(001)", "family": "metallic compounds on III–V and II–VI semiconductors", "design": {"semiconductor": "InAs", "face": "(001)", "contact": "CuAl2"}, "name": "CuAl₂ on InAs(001)", "semiconductor": "InAs", "semiconductor_face": "(001)", "contact": "CuAl2", "contact_structure": "relaxed from COD 9012196", "contact_space_group": "I4/mcm", "spin": "none, so any magnetic order is left out", "terminating_element": null, "segregated_element": null, "method": "Periodic cells of alternating semiconductor and contact, each with two interfaces and its own orientation of the contact, which takes the strain. The learned potential PET-MAD chose each cell's endings and arrangement. Our DFT code then relaxed all but the semiconductor's middle in r²SCAN (PAW, 480 eV). A barrier joins r²SCAN's Fermi level to the bulk's HSE06 band edges through the electrostatic potential in that middle, with spin–orbit coupling in the valence edge. It and the interface energy are means of the cell's two interfaces. The interface energy is against the bulk semiconductor and the strained contact, whose strain energy is the learned potential's, at the chemical potentials given, which are in the middle of any range that is left free, and against the pure element for any added atoms. That with no reservoir has each cell at the potentials that favour it least, of those that the two crystals allow. A relaxation has settled once its forces are under 0.12 eV/Å and the next step promises under 0.03 eV, or once they are under 0.35 eV/Å and two steps have gained under 0.03 eV.", "check_against_measurements": {"summary": "This method failed its comparison with measurements on such contacts. Against 47 published barriers of cleanly laid contacts on III–V crystals, nearly all pure metals and two on an antimony-covered face, it was 0.30 eV off (root mean square), and 0.19 eV too low on average. The difference between two contacts on one crystal was 0.22 eV off, which is worse than the 0.17 eV of predicting none, though the difference between two semiconductors under one metal did beat that. These compounds, the ordered alloys and interface energies are unchecked. So these values are this method's, and aren't known to be a real contact's.", "properties": {}}, "notes": ["arsenic's chemical potential is against its layers as r²SCAN relaxed them, which lie much further apart than in grey arsenic", "every interface is clean and at 0 K; the search lets the outer 3 to 4 Å of each crystal mix, which for a reactive metal can take up most or all of the contact, as that may be only 11 Å thick", "the search is short and can miss the lowest arrangement, and the barriers have no image lowering or band bending", "the k-mesh is shifted to leave out the zone's centre, so states at a band's very edge aren't sampled; a negative barrier means that the Fermi level lies in the band, and its size is rough", "VASP supplied the band edges' small steps from the k-mesh to the true extrema, and the spin–orbit shift"], "caution": "Some of these results are doubtful; see the notes after them.", "electron_barrier_eV": -0.69, "hole_barrier_eV": 0.93, "hse06_band_gap_eV": 0.25, "interface_energy_J_per_m2": 0.7, "interface_energy_with_no_reservoir_J_per_m2": 0.93, "values_are": "means over the cells", "cells_without_a_result": 0, "barrier_standard_error_eV": 0.18, "barrier_standard_error_is": "from these cells' scatter", "chemical_potentials_against_the_elements_eV": {"In": -0.39, "As": -0.39, "Cu": -0.24, "Al": -0.12}, "cells": [{"contact_face": "(001)", "contact_strains_percent": [1.9, 1.7], "area_angstrom2": 37.3, "formula": "Al24As16Cu10In14", "electron_barrier_eV": -0.87, "hole_barrier_eV": 1.12, "interface_energy_J_per_m2": 0.55, "rough_electron_barriers_at_the_semiconductors_upper_and_lower_faces_from_the_field_in_its_middle_eV": [-0.81, -0.93], "k_mesh": [4, 4, 1], "largest_force_eV_per_angstrom": 0.044, "relaxation_settled": true, "thickest_mixed_layer_angstrom": 0.0, "contact_atoms": 34, "contact_atoms_over_3.6_angstrom_from_the_semiconductors": 26, "structure_from_the_learned_potential": {"lattice_angstrom": [[4.319, 4.319, 0.0], [-4.319, 4.319, 0.0], [2.025, -2.142, 37.007]], "species": ["Al", "Al", "Al", "Al", "Cu", "Cu", "Al", "Al", "Al", "Al", "As", "As", "In", "In", "As", "As", "In", "In", "As", "As", "In", "In", "As", "As", "In", "In", "As", "As", "In", "In", "As", "As", "In", "In", "As", "As", "In", "In", "As", "As", "Al", "Al", "Al", "Al", "Cu", "Cu", "Al", "Al", "Al", "Al", "Cu", "Cu", "Al", "Al", "Al", "Al", "Cu", "Cu", "Al", "Al", "Al", "Al", "Cu", "Cu"], "cartesian_positions_angstrom": [[-3.478, 4.307, -14.321], [-0.812, 4.308, -14.322], [2.175, 5.658, -14.244], [2.174, 2.964, -14.243], [0.014, 2.145, -12.91], [0.016, 6.462, -12.91], [4.246, 4.304, -11.778], [0.101, 4.303, -11.778], [-2.144, 2.169, -11.628], [-2.144, 6.435, -11.633], [-2.155, 4.304, -10.144], [2.167, 4.303, -10.11], [-0.01, 4.313, -8.406], [-4.3, 4.313, -8.403], [0.001, 2.154, -6.918], [0.001, 6.471, -6.918], [-2.16, 2.16, -5.344], [2.16, 2.16, -5.344], [-2.16, 4.319, -3.818], [2.16, 4.319, -3.818], [4.319, 4.319, -2.29], [0.0, 4.319, -2.29], [0.0, 2.16, -0.764], [0.0, 6.478, -0.764], [-2.16, 2.16, 0.764], [2.16, 2.16, 0.764], [-2.16, 4.319, 2.29], [2.16, 4.319, 2.29], [4.319, 4.319, 3.818], [0.0, 4.319, 3.818], [0.0, 2.16, 5.344], [0.0, 6.478, 5.344], [2.158, 6.483, 6.851], [-2.158, 6.484, 6.839], [-2.174, 4.332, 8.408], [2.149, 4.315, 8.41], [-0.02, 4.288, 9.892], [-0.018, 0.053, 9.899], [0.228, 6.486, 11.485], [-0.067, 2.173, 11.512], [-2.054, 2.166, 13.003], [-0.339, 5.025, 13.497], [-0.342, 7.913, 13.512], [1.248, 2.166, 13.565], [-2.419, 4.26, 14.385], [1.902, 4.388, 14.386], [1.266, 6.483, 15.627], [-0.125, 0.839, 15.74], [-0.122, 3.486, 15.743], [-1.445, 6.475, 15.756], [2.055, 4.327, 16.816], [-2.265, 4.312, 16.818], [-1.497, 2.161, 18.051], [-0.11, 5.116, 18.049], [-0.108, 7.848, 18.05], [1.246, 2.163, 18.062], [-2.278, 4.318, 19.224], [2.04, 4.325, 19.223], [-1.482, 6.482, 20.414], [-0.12, 0.791, 20.421], [-0.117, 3.54, 20.425], [1.238, 6.484, 20.418], [2.038, 4.324, 21.638], [-2.281, 4.324, 21.638]]}, "structure_relaxed_in_r2scan": {"lattice_angstrom": [[4.319, 4.319, 0.0], [-4.319, 4.319, 0.0], [2.087, -2.144, 36.92]], "species": ["Al", "Al", "Al", "Al", "Cu", "Cu", "Al", "Al", "Al", "Al", "As", "As", "In", "In", "As", "As", "In", "In", "As", "As", "In", "In", "As", "As", "In", "In", "As", "As", "In", "In", "As", "As", "In", "In", "As", "As", "In", "In", "As", "As", "Al", "Al", "Al", "Al", "Cu", "Cu", "Al", "Al", "Al", "Al", "Cu", "Cu", "Al", "Al", "Al", "Al", "Cu", "Cu", "Al", "Al", "Al", "Al", "Cu", "Cu"], "cartesian_positions_angstrom": [[-3.503, 4.308, -14.276], [-0.814, 4.308, -14.262], [2.156, 5.677, -14.194], [2.156, 2.938, -14.193], [0.022, 2.147, -12.881], [0.022, 6.466, -12.881], [4.259, 4.307, -11.718], [0.1, 4.307, -11.721], [-2.132, 2.187, -11.601], [-2.132, 6.423, -11.602], [-2.148, 4.306, -10.14], [2.178, 4.305, -10.126], [0.006, 4.315, -8.448], [-4.294, 4.314, -8.442], [0.002, 2.159, -6.912], [0.002, 6.472, -6.912], [-2.16, 2.16, -5.344], [2.16, 2.16, -5.344], [-2.16, 4.319, -3.818], [2.16, 4.319, -3.818], [4.319, 4.319, -2.29], [0.0, 4.319, -2.29], [0.0, 2.16, -0.764], [0.0, 6.478, -0.764], [-2.16, 2.16, 0.764], [2.16, 2.16, 0.764], [-2.16, 4.319, 2.29], [2.16, 4.319, 2.29], [4.319, 4.319, 3.818], [0.0, 4.319, 3.818], [0.0, 2.16, 5.344], [0.0, 6.478, 5.344], [2.157, 6.481, 6.879], [-2.161, 6.481, 6.873], [-2.2, 4.327, 8.422], [2.119, 4.317, 8.422], [-0.05, 4.293, 9.958], [-0.05, 0.036, 9.958], [0.248, 6.484, 11.503], [-0.076, 2.164, 11.524], [-2.048, 2.165, 13.023], [-0.333, 5.071, 13.534], [-0.333, 7.895, 13.534], [1.295, 2.165, 13.522], [-2.413, 4.26, 14.358], [1.906, 4.388, 14.357], [1.282, 6.482, 15.623], [-0.135, 0.838, 15.701], [-0.134, 3.49, 15.702], [-1.496, 6.482, 15.738], [2.043, 4.329, 16.79], [-2.276, 4.315, 16.791], [-1.497, 2.164, 18.05], [-0.101, 5.102, 18.013], [-0.101, 7.863, 18.012], [1.25, 2.163, 18.07], [-2.258, 4.32, 19.186], [2.06, 4.327, 19.186], [-1.48, 6.483, 20.363], [-0.096, 0.775, 20.372], [-0.096, 3.553, 20.372], [1.27, 6.483, 20.379], [2.07, 4.324, 21.595], [-2.25, 4.324, 21.595]]}}, {"contact_face": "(211)", "contact_strains_percent": [3.4, -2.1], "area_angstrom2": 74.6, "formula": "Al48As36Cu23In32", "electron_barrier_eV": -0.5, "hole_barrier_eV": 0.75, "interface_energy_J_per_m2": 0.86, "k_mesh": [4, 4, 1], "largest_force_eV_per_angstrom": 0.093, "relaxation_settled": true, "thickest_mixed_layer_angstrom": 0.0, "contact_atoms": 71, "contact_atoms_over_3.6_angstrom_from_the_semiconductors": 49, "structure_from_the_learned_potential": {"lattice_angstrom": [[-8.638, 0.0, 0.0], [-4.319, -8.638, 0.0], [1.228, -1.791, 40.089]], "species": ["Al", "Al", "Al", "Al", "Al", "Al", "Cu", "Cu", "Cu", "Cu", "Al", "Al", "Al", "Al", "Cu", "Al", "Al", "Al", "Al", "As", "As", "As", "As", "In", "In", "In", "In", "As", "As", "As", "As", "In", "In", "In", "In", "As", "As", "As", "As", "In", "In", "In", "In", "As", "As", "As", "As", "In", "In", "In", "In", "As", "As", "As", "As", "In", "In", "In", "In", "As", "As", "As", "As", "In", "In", "In", "In", "As", "As", "As", "As", "In", "In", "In", "In", "As", "As", "As", "As", "In", "In", "In", "In", "As", "As", "As", "As", "Cu", "Cu", "Al", "Al", "Al", "Al", "Al", "Al", "Al", "Al", "Cu", "Cu", "Cu", "Cu", "Al", "Al", "Al", "Al", "Al", "Al", "Al", "Al", "Cu", "Cu", "Cu", "Cu", "Al", "Al", "Al", "Al", "Al", "Al", "Al", "Al", "Cu", "Cu", "Cu", "Cu", "Al", "Al", "Al", "Al", "Al", "Al", "Al", "Al", "Cu", "Cu", "Cu", "Cu", "Al", "Al"], "cartesian_positions_angstrom": [[-5.209, -7.69, -17.465], [-8.088, -7.746, -17.46], [-7.386, -3.392, -17.443], [-10.236, -3.406, -17.383], [-4.37, -4.74, -17.031], [-6.614, -0.511, -16.763], [-2.312, -1.049, -16.797], [-8.774, -5.394, -16.744], [-10.985, -5.151, -15.66], [-4.43, -0.902, -15.492], [-6.579, -5.29, -15.493], [-8.936, -1.078, -15.386], [-3.753, -7.182, -15.199], [-9.622, -7.237, -15.168], [-2.549, -2.78, -15.06], [-6.351, -2.644, -14.995], [-6.701, -7.902, -15.013], [-8.999, -4.474, -14.363], [-4.261, -4.447, -14.205], [-4.318, -2.086, -13.302], [-8.522, -2.312, -13.243], [-8.714, -6.487, -12.915], [-4.318, -6.477, -12.855], [-2.119, -2.166, -11.573], [-6.415, -2.176, -11.489], [-6.528, -6.514, -11.409], [-10.803, -6.466, -11.333], [-2.167, -0.062, -9.961], [-6.479, -4.316, -9.949], [-2.158, -4.255, -9.929], [-6.483, -0.051, -9.93], [-4.318, -4.306, -8.39], [-0.013, -0.027, -8.396], [-4.319, -0.032, -8.391], [-8.64, -4.294, -8.388], [-4.318, -6.487, -6.905], [-8.635, -6.484, -6.909], [-8.637, -2.159, -6.867], [-4.321, -2.168, -6.868], [-6.478, -2.16, -5.344], [-2.16, -2.16, -5.344], [-6.478, -6.478, -5.344], [-10.797, -6.478, -5.344], [-6.478, 0.0, -3.818], [-2.16, 0.0, -3.818], [-6.478, -4.319, -3.818], [-2.16, -4.319, -3.818], [-4.319, -4.319, -2.29], [-8.638, -4.319, -2.29], [-8.638, 0.0, -2.29], [-4.319, 0.0, -2.29], [-4.319, -2.16, -0.764], [-8.638, -2.16, -0.764], [-4.319, -6.478, -0.764], [-8.638, -6.478, -0.764], [-10.797, -6.478, 0.764], [-6.478, -6.478, 0.764], [-6.478, -2.16, 0.764], [-2.16, -2.16, 0.764], [-2.16, -4.319, 2.29], [-6.478, -4.319, 2.29], [-6.478, 0.0, 2.29], [-2.16, 0.0, 2.29], [-4.319, 0.0, 3.818], [0.0, 0.0, 3.818], [-4.319, -4.319, 3.818], [-8.638, -4.319, 3.818], [-8.638, -6.478, 5.344], [-4.319, -6.478, 5.344], [-4.319, -2.16, 5.344], [-8.638, -2.16, 5.344], [-2.157, -2.18, 6.859], [-6.497, -2.148, 6.847], [-10.79, -6.479, 6.863], [-6.471, -6.49, 6.839], [-6.447, -4.322, 8.363], [-6.512, -8.64, 8.393], [-6.554, -0.0, 8.415], [-10.736, -4.328, 8.438], [-4.363, -0.012, 9.896], [-4.297, -4.236, 9.898], [-8.547, -4.319, 9.967], [-4.408, -8.526, 9.985], [-7.814, -2.108, 11.402], [-9.447, -6.52, 11.432], [-3.626, -2.124, 11.475], [-5.089, -6.312, 11.474], [-7.392, -5.763, 12.684], [-1.039, -1.433, 12.771], [-11.714, -6.51, 12.925], [-5.636, -2.152, 12.943], [-2.418, -3.434, 13.526], [-8.273, -3.431, 13.558], [-6.036, -7.761, 13.566], [-8.78, -7.715, 13.586], [-5.467, -4.625, 13.824], [-7.629, -0.292, 13.841], [-3.208, -1.132, 13.911], [-9.664, -5.412, 13.916], [-5.418, -0.795, 15.04], [-3.272, -5.122, 15.054], [-7.512, -5.828, 15.28], [-1.063, -1.52, 15.322], [-6.839, -2.784, 15.697], [-4.66, -7.114, 15.728], [-10.444, -7.074, 15.746], [-3.978, -2.765, 15.753], [-9.729, -4.135, 16.12], [-7.549, -8.441, 16.118], [-5.412, -4.788, 16.312], [-7.542, -0.473, 16.325], [-7.575, -4.494, 17.448], [-1.079, -0.176, 17.464], [-3.255, -5.174, 17.637], [-5.387, -0.857, 17.629], [-2.536, -2.196, 17.984], [-9.015, -6.52, 17.986], [-6.125, -6.46, 18.096], [-8.276, -2.146, 18.101], [-5.402, -3.454, 18.457], [-11.858, -7.773, 18.437], [-9.718, -4.175, 18.631], [-7.545, -8.487, 18.638], [-3.228, -3.839, 19.797], [-9.684, -8.161, 19.806], [-7.546, -4.524, 19.994], [-1.066, -0.214, 19.997], [-6.802, -1.566, 20.309], [-4.648, -5.857, 20.296], [-10.404, -5.814, 20.439], [-3.928, -1.511, 20.418], [-9.7, -2.83, 20.77], [-7.548, -7.121, 20.789], [-5.359, -3.508, 21.004], [-11.842, -7.853, 20.93], [-7.536, -3.185, 22.151], [-5.37, -7.472, 22.113], [-3.195, -3.908, 22.354], [-9.668, -8.333, 22.322]]}, "structure_relaxed_in_r2scan": {"lattice_angstrom": [[-8.638, 0.0, 0.0], [-4.319, -8.638, 0.0], [1.256, -1.806, 40.103]], "species": ["Al", "Al", "Al", "Al", "Al", "Al", "Cu", "Cu", "Cu", "Cu", "Al", "Al", "Al", "Al", "Cu", "Al", "Al", "Al", "Al", "As", "As", "As", "As", "In", "In", "In", "In", "As", "As", "As", "As", "In", "In", "In", "In", "As", "As", "As", "As", "In", "In", "In", "In", "As", "As", "As", "As", "In", "In", "In", "In", "As", "As", "As", "As", "In", "In", "In", "In", "As", "As", "As", "As", "In", "In", "In", "In", "As", "As", "As", "As", "In", "In", "In", "In", "As", "As", "As", "As", "In", "In", "In", "In", "As", "As", "As", "As", "Cu", "Cu", "Al", "Al", "Al", "Al", "Al", "Al", "Al", "Al", "Cu", "Cu", "Cu", "Cu", "Al", "Al", "Al", "Al", "Al", "Al", "Al", "Al", "Cu", "Cu", "Cu", "Cu", "Al", "Al", "Al", "Al", "Al", "Al", "Al", "Al", "Cu", "Cu", "Cu", "Cu", "Al", "Al", "Al", "Al", "Al", "Al", "Al", "Al", "Cu", "Cu", "Cu", "Cu", "Al", "Al"], "cartesian_positions_angstrom": [[-5.115, -7.706, -17.433], [-8.08, -7.762, -17.462], [-7.442, -3.429, -17.512], [-10.238, -3.434, -17.408], [-4.372, -4.741, -16.996], [-6.571, -0.446, -16.856], [-2.253, -1.053, -16.817], [-8.764, -5.397, -16.721], [-10.959, -5.165, -15.634], [-4.34, -0.823, -15.507], [-6.592, -5.319, -15.448], [-8.827, -1.133, -15.415], [-3.653, -7.215, -15.131], [-9.553, -7.205, -15.085], [-2.507, -2.79, -15.104], [-5.923, -2.731, -15.4], [-6.603, -7.919, -15.076], [-8.992, -4.467, -14.303], [-4.176, -4.493, -14.15], [-4.346, -2.092, -13.31], [-8.688, -2.289, -13.199], [-8.776, -6.42, -12.817], [-4.357, -6.499, -12.802], [-2.177, -2.143, -11.571], [-6.488, -2.169, -11.6], [-6.573, -6.498, -11.4], [-10.862, -6.459, -11.285], [-2.196, -0.047, -9.931], [-6.501, -4.28, -9.957], [-2.198, -4.23, -9.899], [-6.511, -0.076, -9.928], [-4.357, -4.293, -8.395], [-0.027, -0.031, -8.404], [-4.35, -0.031, -8.401], [-8.652, -4.285, -8.409], [-4.324, -6.481, -6.891], [-8.643, -6.477, -6.896], [-8.642, -2.159, -6.847], [-4.327, -2.16, -6.844], [-6.478, -2.16, -5.344], [-2.16, -2.16, -5.344], [-6.478, -6.478, -5.344], [-10.797, -6.478, -5.344], [-6.478, 0.0, -3.818], [-2.16, 0.0, -3.818], [-6.478, -4.319, -3.818], [-2.16, -4.319, -3.818], [-4.319, -4.319, -2.29], [-8.638, -4.319, -2.29], [-8.638, 0.0, -2.29], [-4.319, 0.0, -2.29], [-4.319, -2.16, -0.764], [-8.638, -2.16, -0.764], [-4.319, -6.478, -0.764], [-8.638, -6.478, -0.764], [-10.797, -6.478, 0.764], [-6.478, -6.478, 0.764], [-6.478, -2.16, 0.764], [-2.16, -2.16, 0.764], [-2.16, -4.319, 2.29], [-6.478, -4.319, 2.29], [-6.478, 0.0, 2.29], [-2.16, 0.0, 2.29], [-4.319, 0.0, 3.818], [0.0, 0.0, 3.818], [-4.319, -4.319, 3.818], [-8.638, -4.319, 3.818], [-8.638, -6.478, 5.344], [-4.319, -6.478, 5.344], [-4.319, -2.16, 5.344], [-8.638, -2.16, 5.344], [-2.16, -2.173, 6.876], [-6.496, -2.144, 6.863], [-10.785, -6.474, 6.88], [-6.471, -6.479, 6.862], [-6.451, -4.308, 8.367], [-6.48, -8.634, 8.386], [-6.518, 0.002, 8.398], [-10.723, -4.316, 8.427], [-4.327, 0.002, 9.908], [-4.285, -4.245, 9.907], [-8.541, -4.306, 10.011], [-4.36, -8.484, 9.989], [-7.828, -2.048, 11.409], [-9.481, -6.518, 11.403], [-3.676, -2.122, 11.467], [-5.108, -6.298, 11.441], [-7.429, -5.783, 12.714], [-1.054, -1.423, 12.819], [-11.755, -6.491, 12.928], [-5.66, -2.163, 12.964], [-2.43, -3.413, 13.549], [-8.286, -3.436, 13.569], [-6.077, -7.753, 13.608], [-8.833, -7.699, 13.59], [-5.489, -4.657, 13.84], [-7.646, -0.271, 13.875], [-3.24, -1.121, 13.919], [-9.696, -5.396, 13.948], [-5.436, -0.798, 15.052], [-3.296, -5.115, 15.061], [-7.538, -5.839, 15.3], [-1.089, -1.523, 15.344], [-6.856, -2.784, 15.701], [-4.68, -7.113, 15.753], [-10.455, -7.059, 15.756], [-3.996, -2.754, 15.768], [-9.757, -4.144, 16.156], [-7.558, -8.458, 16.138], [-5.426, -4.788, 16.33], [-7.556, -0.473, 16.347], [-7.582, -4.493, 17.463], [-1.088, -0.186, 17.482], [-3.272, -5.198, 17.655], [-5.399, -0.869, 17.651], [-2.537, -2.22, 17.978], [-9.029, -6.538, 17.99], [-6.122, -6.457, 18.1], [-8.286, -2.152, 18.093], [-5.385, -3.476, 18.465], [-11.861, -7.779, 18.45], [-9.716, -4.19, 18.648], [-7.543, -8.493, 18.657], [-3.21, -3.851, 19.812], [-9.685, -8.161, 19.828], [-7.521, -4.558, 19.991], [-1.06, -0.238, 20.012], [-6.791, -1.59, 20.302], [-4.642, -5.89, 20.279], [-10.39, -5.82, 20.452], [-3.928, -1.52, 20.432], [-9.651, -2.849, 20.773], [-7.511, -7.165, 20.798], [-5.324, -3.538, 21.004], [-11.835, -7.852, 20.951], [-7.491, -3.213, 22.144], [-5.329, -7.513, 22.138], [-3.131, -3.903, 22.362], [-9.651, -8.309, 22.346]]}}], "notes_on_the_results": {"notes": ["in cells 1 and 2 the two interfaces together are rich in the semiconductor's anions, as the search could choose among a face's endings and add atoms; a real contact with fewer to draw on could have another barrier", "at electron barriers under 0.11 eV the Fermi level is inside r²SCAN's own conduction band, whose electrons may hold the barrier up", "the search could add or remove atoms at the chemical potentials given, as if from a reservoir, and the interface energy includes what that gained; had the two crystals been their only source, with pure elements left over, the same cells would give 0.93 J/m², or less if those elements reacted in turn"]}, "run_times": ["structure search with the learned potential PET-MAD, 2 runs (64 to 139 atoms): 361 to 538 s each on 16 vCPUs (AMD EPYC).", "r²SCAN relaxation in our DFT code, 2 runs (64 to 139 atoms): 29 to 169 s each on 16 vCPUs (AMD EPYC).", "r²SCAN single point in our DFT code (64 atoms): 168 s on 16 vCPUs (Intel Xeon).", "r²SCAN single point in our DFT code (139 atoms): 298 s on 16 vCPUs (Intel Xeon)."]}